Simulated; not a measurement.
{"formula": "CeNi2Sn2", "space_group": "I4/mmm", "property": "electric field gradients and quadrupole couplings", "method": {"name": "r²SCAN", "program": "our DFT code", "known_error": "In our tests on 74 crystals, none a known magnet or with a U, 83 quadrupole couplings lay typically 10% from the measured ones, but small ones can be far off, and in four salts with nearly degenerate d orbitals Fe's Mössbauer splittings were mostly 1.6 to 3 times too large."}, "notes": ["The gradients are for atoms at rest. Vzz is the tensor's principal value of largest size. A coupling is the size of eQVzz/h, for the isotope's tabulated quadrupole moment Q (Stone, IAEA, INDC(NDS)-0833, 2021).", "Spin–orbit coupling is left out, which can move the gradients at and beside Ce and Sn. In our tests it moved some heavy elements' by next to nothing, and Bi's in Bi₂Se₃ by over half.", "The gradient at Ni is less sure than the known error says. In our repeats of gradients over 0.3 × 10²¹ V/m² that passed our other checks, our DFT code's and VASP's sizes differed by over a quarter at 17 of 48 sites of Ni and 12 of 44 of Ir, against 4% of all others.", "The gradients are those of the magnetic state, whose order, uneven filling of the orbitals or slight distortion can give a site a gradient or an asymmetry that the structure's symmetry forbids. Where it makes a site's atoms differ, the largest is given. An NQR line leaves out the hyperfine field of that order, which would split it.", "The remaining notes are on the crystal's structure and ground state.", "A real form can lie above another if it is made at high pressure or temperature. DFT can also misrank two forms, as r²SCAN puts rutile above anatase, and hcp Co above bcc.", "r²SCAN leaves the 4f electron of trivalent Ce at the Fermi level, which can make an insulator a metal. A partly filled 4f shell has several states in r²SCAN, and a calculation can end in one that is up to 0.1 eV per atom above the lowest.", "r²SCAN can give a metal moments that are too large, or that the real one lacks, and can choose the wrong order."], "caution": "Some of these results are doubtful; see the notes after them.", "structure": {"cell": {"a": 4.441, "c": 10.359}, "sites": [["Ce", "2a", 0, 0, 0], ["Ni", "4d", 0, 0.5, 0.25], ["Sn", "4e", 0, 0, 0.3613]], "relaxed_in": "r²SCAN", "starting_structure": "a calculated one from the Materials Project"}, "values": {"sites": {"Ce": {"Vzz_1e21_V_per_m2": null}, "Ni": {"Vzz_1e21_V_per_m2": 0.31, "asymmetry": 0.0, "Vzz_axis": "along c", "isotope": "61Ni", "quadrupole_coupling_size_MHz": 1.21, "highest_NQR_line_MHz": 0.605}, "Sn": {"Vzz_1e21_V_per_m2": 12.9, "asymmetry": 0.0}}}, "ground_state": {"method": "r²SCAN", "program": "our DFT code", "energy_above_hull_meV_per_atom": 64, "magnetic_order": "antiferromagnetic"}, "notes_on_the_results": {"notes": ["In 10²¹ V/m², Vzz comes out as −2.3 (asymmetry 0.00) at Ce. That isn't given as a value, since the f shell may be partly filled, and this calculation can't be relied on for which of its orbitals are filled.", "At Ni, a coarser mesh of k-points changes the gradient by 6%.", "By Löwdin's projections, Ni's d orbitals hold 8.96 electrons, and dxy + dx²−y² − (dxz + dyz)/2 − dz² is +0.02, with z along the axis of Vzz. These counts move charge from anions to cations, so they compare only between sites with like neighbours, and to about 0.03 electron. A positive imbalance makes Vzz more positive, but uneven p orbitals, which aren't counted, often outweigh it.", "At Sn, a coarser mesh of k-points may change the gradient by up to a quarter, or by 0.04 × 10²¹ V/m² where it is small.", "The remaining notes are on the crystal's structure and ground state.", "The crystal lies 64 meV per atom above another structure of this formula, one from OQMD in space group P2_1/m."]}, "run_times": {"this_property": ["Our DFT code, r²SCAN single point with electric field gradients, 2 runs (10 atoms, spin-polarised): 42 s (968 k-points) and 70 s (1,960 k-points) on 16 vCPUs (AMD EPYC).", "Our DFT code, r²SCAN single point (10 atoms, 432 k-points, spin-polarised): 30 s on 16 vCPUs (AMD EPYC).", "Together these used 38 vCPU-minutes."]}}